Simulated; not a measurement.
{"formula": "YIrGa", "space_group": "Pnma", "property": "orbital make-up of the electronic states", "method": {"name": "r²SCAN, with Löwdin's projections of the states", "program": "our DFT code", "known_error": "In our tests on 61 crystals, our DFT code and VASP agreed within 0.05 eV on a centre and 1 point on a share nine times in ten, but another choice of orbitals often changes a share by 10 to 60% of itself, and typically moves a centre by 0.1 eV, or by 0.3 for an early metal's d and 0.7 for a metal's p."}, "notes": ["Our DFT code projects the states on free atoms' orbitals, made orthogonal by Löwdin's method, and our own script averages over energy, so counts and shares are approximate.", "A shell's centre is the mean energy of the middle 80% of its filled states, over all its element's atoms, and its marks are the means around their 10% and 90% points. Its count includes its share of the bonds, so a formally empty shell has one too.", "Energies are from the Fermi level, and states are counted down to −12 eV, or −17 for Y 4d, Ga 4s and Ga 4p. A shell may have gaps between its marks, so its centre is a mean and needn't be a level. Weight in a distant band can pull a mark far out, and the centre too.", "Densities of states are of both spins, and are converged to about 5%, except beside narrow peaks and in dips. Those at the Fermi level are averaged over about 0.1 eV, so beside a steep edge they take in its tail.", "The rest of the states lies in shells that aren't named, such as most elements' outer s, or in no orbital, as between the atoms. Most metals' empty p shells aren't projected on, so their neighbours' counts and shares take in part of that weight.", "The d shell of Y is wide enough to take in part of the neighbours' states, so its weight in the filled states and at the Fermi level can be too high.", "These states are calculated without spin–orbit coupling, which would split Ir 5d.", "The remaining notes are on the crystal's structure and ground state.", "A crystal with this formula and space group has been made, but this one began from another, predicted structure, and needn't have the same arrangement of atoms."], "caution": "The crystal's structure or ground state is in some doubt; see the notes after the results.", "structure": {"cell": {"a": 7.02, "b": 4.435, "c": 7.309}, "sites": [["Y", "4c", 0.0108, 0.25, 0.1935], ["Ir", "4c", 0.3322, 0.25, 0.9335], ["Ga", "4c", 0.1961, 0.25, 0.6051]], "relaxed_in": "r²SCAN", "starting_structure": "a calculated one from the Open Quantum Materials Database"}, "values": {"filled_shells": {"Y 4d": {"electrons_per_atom": 2.0, "centre_eV": -2.55, "lower_mark_eV": -6.4, "upper_mark_eV": -0.3}, "Ir 5d": {"electrons_per_atom": 8.1, "centre_eV": -2.54, "lower_mark_eV": -4.2, "upper_mark_eV": -1.2}, "Ga 4s": {"electrons_per_atom": 1.2, "centre_eV": -6.99, "lower_mark_eV": -8.4, "upper_mark_eV": -2.5}, "Ga 4p": {"electrons_per_atom": 2.3, "centre_eV": -2.96, "lower_mark_eV": -5.2, "upper_mark_eV": -0.3}}, "states_at_the_fermi_level_per_eV_per_atom": 0.67, "mean_states_per_eV_per_atom_in_ranges_from_the_fermi_level": {"−1.5 to 0 eV": 0.6, "−0.3 to 0 eV": 0.74, "0 to 0.3 eV": 0.48, "0 to 1.5 eV": 0.46}, "shares_at_the_fermi_level_percent": {"Y 4d": 36, "Ga 4p": 34, "Ir 5d": 22, "Ga 4s": 1, "the rest": 7}, "states_at_the_fermi_level_per_eV_per_atom_of_its_element": {"Y 4d": 0.71, "Ir 5d": 0.43, "Ga 4s": 0.028, "Ga 4p": 0.69}}, "ground_state": {"method": "r²SCAN", "program": "our DFT code", "energy_above_hull_meV_per_atom": 10, "magnetic_order": "none"}, "notes_on_the_results": {"notes": ["Within 1.5 eV of the Fermi level the density of states, per eV and atom and averaged over about 0.1 eV, is highest (0.88) at −1.35 eV. Within 1.5 eV of the Fermi level it is lowest (0.35) at +0.35 eV.", "The remaining notes are on the crystal's structure and ground state.", "The crystal lies 10 meV per atom above another structure of this formula, one from the Materials Project in space group Pnma too but with its atoms arranged differently."]}, "run_times": {"this_property": ["Our DFT code, r²SCAN single point with density of states (12 atoms, 200 k-points, 1,350-point k-mesh for the density of states): 33 s on 16 vCPUs (AMD EPYC)."]}}